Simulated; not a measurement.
{"formula": "Ba6HfO8", "space_group": "Fm-3m", "property": "band gap under pressure", "method": {"name": "r²SCAN, from cells of slightly less and more volume with the shape and atoms relaxed, at 0 K", "program": "dft", "known_error": "In our tests of r²SCAN on nine mostly stiff crystals without moments, the gap's dE/d ln V was on average 1.0 eV from the measured one and its dE/dP 7 meV per GPa, though a soft crystal's error per GPa can be many times that."}, "notes": ["The slopes leave out spin–orbit coupling, which can change them.", "The remaining notes are on the crystal's structure and ground state.", "The gap in r²SCAN is typically 20 to 30% too narrow, by our tests."], "structure": {"cell": {"a": 10.761}, "sites": [["Ba", "24d", 0, 0.25, 0.25], ["Hf", "4a", 0, 0, 0], ["O", "8c", 0.25, 0.25, 0.25], ["O", "24e", 0.1992, 0, 0]], "relaxed_in": "r²SCAN", "starting_structure": "a calculated one from the Alexandria database"}, "values": {"gap_slope_with_pressure_meV_per_GPa": 22.6, "gap_slope_with_log_volume_eV": -1.82, "least_direct_gap_slope_with_log_volume_eV": -1.82, "hydrostatic_bulk_modulus_GPa": 80.6}, "ground_state": {"method": "r²SCAN", "program": "dft", "energy_above_hull_meV_per_atom": 67, "band_gap_eV": 2.82, "band_gap_with_spin_orbit_eV": 2.75, "magnetic_order": "none"}, "notes_on_the_results": {"notes": ["With 2% less and more volume (steps of 0.02 in ln V), and the shape and atoms relaxed, the pressure changes by +1.68 and −1.54 GPa, which is a bulk modulus of 80.6 GPa.", "The r²SCAN gap changes by +33 meV when squeezed and by −40 meV when stretched, so dE/d ln V is −1.82 eV and dE/dP is 22.6 meV per GPa.", "The gap stays direct, so the least direct gap has nearly the same slope."]}, "run_times": {"this_property": ["r²SCAN relaxation in a fixed cell, 3 runs (15 atoms, 5×5×5 k-mesh): from 7 s (2 steps) to 9 s (3 steps) on 16 vCPUs (AMD EPYC), summing to 24 s.", "r²SCAN single point with band energies, 3 runs (15 atoms, 3×3×3 k-mesh, bands at 8 k-points): 8 to 10 s each on 4 vCPUs (AMD EPYC), summing to 26 s.", "Together these used 8.1 vCPU-minutes."]}}